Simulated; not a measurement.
{"material": "LaScO₃/K₀.₅Na₀.₅NbO₃ on CaZrO₃(001)", "family": "junctions of perovskite oxides", "design": {"substrate": "CaZrO3", "face": "001", "first": "LaScO3", "second": "K0.5Na0.5NbO3"}, "junction": "LaScO₃/K₀.₅Na₀.₅NbO₃ on CaZrO₃(001)", "structure": "perovskite", "substrate": "CaZrO₃", "face": "(001)", "method": {"program": "dft", "version": "0.2.0 for most permittivities and relaxations of superlattices", "settings": "PAW at 520 eV. Each layer is relaxed in r²SCAN as a strained bulk crystal. Its band edges are those of a dielectric-dependent hybrid, which is PBE0 with its share of exact exchange set once to the inverse of the layer's electronic permittivity in r²SCAN. r²SCAN adds the shifts from a finer k-mesh and from spin–orbit coupling. The potentials at the atoms of an r²SCAN superlattice line up the two layers, whose middles are held while the interfaces relax, and the barriers are the mean of its two interfaces'."}, "check_against_measurements": {"summary": "The barrier for holes was compared with five measured junctions (Schafranek et al., 2011; Treske et al., 2015; Baniecki et al., 2017; Kim et al., 2019; Hoffmann et al., 2026), which are too few for a verdict. Two of the five are photoemission values that their authors think 0.3 and 0.4 eV too small, and two more junctions were left out since laboratories disagree. Its mean error was 0.58 eV in a value, more than the measured values' mean size of 0.34 eV, and 0.43 eV in a change between two junctions, which beats predicting no change (0.73 eV) only through one of the five. Two barriers calculated as 1.1 eV were measured as 0.16 and 0.30 eV, and one calculated as −0.54 eV as 0.15 eV. HSE06, which hadn't been chosen beforehand, did better on the same five, with 0.37 eV in a value and 0.16 eV in a change. The barrier for electrons did worse than predicting no change, with a mean error of 1.2 eV on six junctions, whose values were derived from valence offsets and gaps, or from tunnelling fits that their authors call underestimates (Kim et al., 2017 and 2019; Cho et al., 2021). Alloys and the gaps are unchecked.", "properties": {"barrier for holes": {"bar": "missed, with too few cases, an error in a change of 0.43 eV, against a bar of 0.35 and 0.73 for predicting no change, and an error in a value of 0.58 eV, against a bar of 0.17", "least_change_taken_as_resolved": "0.75 eV"}}, "failed": {"barrier for electrons": "an error in a change of 0.83 eV, against a bar of 0.13 and 0.27 for predicting no change"}}, "warnings": "An alloy is one small ordered cell, the interfaces are undoped, and the atoms don't vibrate. Whether a layer could be grown, or would relax its strain, separate or take another structure, is untested. Each bulk layer keeps a centre of inversion, so a ferroelectric is calculated unpolarised. The superlattice's free planes can polarise. In five junctions with a titanate, barring their moves in the plane changed the r²SCAN line-up by up to 0.05 eV. Relaxed in the DFT code's r²SCAN, eleven alloys' lattice constants lay from 0.1% below to 0.8% above the interpolated ones, so an alloy's strains can be out by that much. Two B cations in equal amounts are in rock-salt order, whose gap may be far from a random alloy's. The layers share an AO plane at one interface and a BO₂ plane at the other, and the barriers are the mean of the two. Those planes leave no charge even where the cations' valences differ, so any electron gas is left out.", "definitions": "The barrier for electrons is the second layer's conduction edge less the first's, and that for holes is the first's valence edge less the second's. Of the four methods, the last is the result, and the only one that the check against measurements speaks of. The substrate only sets the lattice in the plane. Strain is positive under tension, against a lattice that in an alloy is interpolated linearly between calculated ones.", "barriers_from_the_first_layer_into_the_second_eV": {"r²SCAN": {"electrons": -2.56, "holes": 0.047}, "HSE06": {"electrons": -3.002, "holes": 0.031}, "dielectric-dependent hybrid": {"electrons": -3.04, "holes": -0.185}, "that hybrid with spin–orbit coupling": {"electrons": -3.084, "holes": -0.18}}, "calculated_alignment": "straddling (type I)", "layers": [{"material": "LaScO₃", "is_an_ordered_model_of_an_alloy": false, "strains_along_the_cell_vectors_in_the_plane_percent": [-1.08, -1.08], "principal_strains_in_the_plane_percent": [-1.08, -1.08], "strain_along_the_growth_percent": 0.8, "mean_bonds_A": {"Sc–O": 2.094}, "mean_B_O_B_angles_degrees": {"in the plane": 148.9, "across the plane": 149.0}, "electronic_permittivity_r2scan": 4.64, "share_of_exact_exchange": 0.215, "orbitals_of_the_edges_r2scan": {"valence": {"O 2p": 0.959, "La 5p": 0.011, "La 5d": 0.019, "La 4f": 0.006}, "conduction": {"O 2p": 0.024, "Sc 3d": 0.631, "La 5d": 0.105, "La 4f": 0.24}}, "gap_eV": {"r²SCAN": 4.467, "HSE06": 5.803, "dielectric-dependent hybrid": 6.189, "that hybrid with spin–orbit coupling": 6.189}, "structure_before_relaxing_A": {"symbols": ["O", "O", "O", "O", "O", "O", "O", "O", "O", "O", "O", "O", "Sc", "Sc", "Sc", "Sc", "La", "La", "La", "La"], "cell": [[5.671, 0.0, 0.0], [0.0, 5.671, 0.0], [0.0, 0.0, 8.160064]], "positions": [[1.275975, 1.559525, -0.204019], [4.111475, 1.275975, 0.204019], [1.559525, 4.395025, -0.204019], [4.395025, 4.111475, 0.204019], [0.283526, 0.0, 2.040016], [2.551974, 2.8355, 2.040016], [1.275975, 1.559525, 4.284051], [4.111475, 1.275975, 3.876013], [1.559525, 4.395025, 4.284051], [4.395025, 4.111475, 3.876013], [-0.283526, 0.0, 6.120048], [3.119026, 2.8355, 6.120048], [0.0, 0.0, 0.0], [2.8355, 2.8355, 0.0], [0.0, 0.0, 4.080032], [2.8355, 2.8355, 4.080032], [2.8355, 0.0, 2.040016], [0.0, 2.8355, 2.040016], [2.8355, 0.0, 6.120048], [0.0, 2.8355, 6.120048]]}, "structure_after_relaxing_A": {"symbols": ["O", "O", "O", "O", "O", "O", "O", "O", "O", "O", "O", "O", "Sc", "Sc", "Sc", "Sc", "La", "La", "La", "La"], "cell": [[5.671, 0.0, 0.0], [0.0, 5.671, 0.0], [0.0, 0.0, 8.171998]], "positions": [[1.163807, 1.676361, 7.746905], [3.999307, 1.159139, 0.425093], [1.671693, 4.511861, 7.746905], [4.507193, 3.994639, 0.425093], [0.543905, 0.159093, 2.043], [2.291595, 2.994593, 2.043], [1.163807, 1.676361, 4.511092], [3.999307, 1.159139, 3.660906], [1.671693, 4.511861, 4.511092], [4.507193, 3.994639, 3.660906], [5.127095, -0.159093, 6.128999], [3.379405, 2.676407, 6.128999], [0.0, 0.0, -0.0], [2.8355, 2.8355, -0.0], [0.0, 0.0, 4.085999], [2.8355, 2.8355, 4.085999], [2.893662, -0.220526, 2.043], [-0.058162, 2.614974, 2.043], [2.777338, 0.220526, 6.128999], [0.058162, 3.056026, 6.128999]]}}, {"material": "K₀.₅Na₀.₅NbO₃", "is_an_ordered_model_of_an_alloy": true, "strains_along_the_cell_vectors_in_the_plane_percent": [1.78, 1.78], "principal_strains_in_the_plane_percent": [1.78, 1.78], "strain_along_the_growth_percent": 0.47, "mean_bonds_A": {"Nb–O": 1.996}, "mean_B_O_B_angles_degrees": {"in the plane": 179.0, "across the plane": 180.0}, "electronic_permittivity_r2scan": 5.64, "share_of_exact_exchange": 0.177, "orbitals_of_the_edges_r2scan": {"valence": {"O 2p": 0.999}, "conduction": {"Nb 4d": 0.999}}, "gap_eV": {"r²SCAN": 1.954, "HSE06": 2.832, "dielectric-dependent hybrid": 2.964, "that hybrid with spin–orbit coupling": 2.925}, "structure_before_relaxing_A": {"symbols": ["O", "O", "O", "O", "O", "O", "O", "O", "O", "O", "O", "O", "Nb", "Nb", "Nb", "Nb", "K", "Na", "K", "Na"], "cell": [[5.671, 0.0, 0.0], [0.0, 5.671, 0.0], [0.0, 0.0, 7.797172]], "positions": [[1.275975, 1.559525, -0.194929], [4.111475, 1.275975, 0.194929], [1.559525, 4.395025, -0.194929], [4.395025, 4.111475, 0.194929], [0.28355, 0.0, 1.949293], [2.55195, 2.8355, 1.949293], [1.275975, 1.559525, 4.093515], [4.111475, 1.275975, 3.703657], [1.559525, 4.395025, 4.093515], [4.395025, 4.111475, 3.703657], [-0.28355, 0.0, 5.847879], [3.11905, 2.8355, 5.847879], [0.0, 0.0, 0.0], [2.8355, 2.8355, 0.0], [0.0, 0.0, 3.898586], [2.8355, 2.8355, 3.898586], [2.8355, 0.0, 1.949293], [0.0, 2.8355, 1.949293], [2.8355, 0.0, 5.847879], [0.0, 2.8355, 5.847879]]}, "structure_after_relaxing_A": {"symbols": ["O", "O", "O", "O", "O", "O", "O", "O", "O", "O", "O", "O", "Nb", "Nb", "Nb", "Nb", "K", "Na", "K", "Na"], "cell": [[5.671, 0.0, 0.0], [0.0, 5.671, 0.0], [0.0, 0.0, 7.916733]], "positions": [[1.405559, 1.429927, 7.916773], [4.265836, 1.430319, -4.8e-05], [1.405164, 4.240681, 7.916781], [4.265441, 4.241073, -4.1e-05], [-4.4e-05, -7e-05, 1.979183], [2.835821, 2.835517, 1.979183], [1.405559, 1.429927, 3.958326], [4.265836, 1.430319, 3.958415], [1.405164, 4.240681, 3.958318], [4.265441, 4.241073, 3.958407], [5.671044, 7e-05, 5.937549], [2.835179, 2.835483, 5.937549], [0.0, -0.0, 0.0], [2.8355, 2.8355, 0.0], [0.0, -0.0, 3.958366], [2.8355, 2.8355, 3.958366], [2.835502, -4.8e-05, 1.979183], [0.00125, 2.835698, 1.979183], [2.835498, 4.8e-05, 5.937549], [-0.00125, 2.835302, 5.937549]]}}], "superlattice": {"thicknesses_A": {"K₀.₅Na₀.₅NbO₃": 21.8, "LaScO₃": 26.6}, "atoms_held": [1, 3, 6, 8, 11, 14, 17, 20, 23, 26, 29, 31, 34, 36, 39, 42, 45, 48, 51, 53, 56, 59, 63, 66, 70, 73, 76, 79, 82, 85, 89, 92, 95, 98, 102, 105, 108, 111, 115, 118], "structure_before_relaxing_A": {"symbols": ["O", "O", "O", "O", "O", "O", "O", "O", "O", "O", "O", "O", "O", "O", "O", "O", "O", "O", "O", "O", "O", "O", "O", "O", "O", "O", "O", "O", "O", "O", "O", "O", "O", "Nb", "Nb", "Nb", "Nb", "Nb", "Nb", "Nb", "Nb", "Nb", "Nb", "Nb", "K", "K", "K", "Na", "Na", "Na", "K", "K", "Na", "Na", "Na", "O", "O", "O", "O", "O", "O", "O", "O", "O", "O", "O", "O", "O", "O", "O", "O", "O", "O", "O", "O", "O", "O", "O", "O", "O", "O", "O", "O", "O", "O", "O", "O", "O", "O", "O", "O", "O", "O", "O", "Sc", "Sc", "Sc", "Sc", "Sc", "Sc", "Sc", "Sc", "Sc", "Sc", "Sc", "Sc", "Sc", "La", "La", "La", "La", "La", "La", "La", "La", "La", "La", "La", "La", "La"], "cell": [[5.671, 0.0, 0.0], [0.0, 5.671, 0.0], [0.0, 0.0, 48.330009]], "positions": [[1.405559, 1.429927, 4e-05], [1.405559, 1.429927, 7.916773], [1.405559, 1.429927, 15.833506], [4.265836, 1.430319, 7.916685], [4.265836, 1.430319, 15.833418], [1.405164, 4.240681, 4.8e-05], [1.405164, 4.240681, 7.916781], [1.405164, 4.240681, 15.833514], [4.265441, 4.241073, 7.916692], [4.265441, 4.241073, 15.833425], [5.670956, 5.67093, 1.979183], [5.670956, 5.67093, 9.895916], [5.670956, 5.67093, 17.812649], [2.835821, 2.835517, 1.979183], [2.835821, 2.835517, 9.895916], [2.835821, 2.835517, 17.812649], [1.405559, 1.429927, 3.958326], [1.405559, 1.429927, 11.875059], [1.405559, 1.429927, 19.791792], [4.265836, 1.430319, 3.958415], [4.265836, 1.430319, 11.875148], [4.265836, 1.430319, 19.791881], [1.405164, 4.240681, 3.958318], [1.405164, 4.240681, 11.875051], [1.405164, 4.240681, 19.791784], [4.265441, 4.241073, 3.958407], [4.265441, 4.241073, 11.87514], [4.265441, 4.241073, 19.791873], [4.4e-05, 7e-05, 5.937549], [4.4e-05, 7e-05, 13.854282], [2.835179, 2.835483, 5.937549], [2.835179, 2.835483, 13.854282], [2.835179, 2.835483, 21.771015], [0.0, 0.0, 0.0], [0.0, 0.0, 7.916733], [0.0, 0.0, 15.833466], [2.8355, 2.8355, 7.916733], [2.8355, 2.8355, 15.833466], [0.0, 0.0, 3.958366], [0.0, 0.0, 11.875099], [0.0, 0.0, 19.791832], [2.8355, 2.8355, 3.958366], [2.8355, 2.8355, 11.875099], [2.8355, 2.8355, 19.791832], [2.835502, 5.670952, 1.979183], [2.835502, 5.670952, 9.895916], [2.835502, 5.670952, 17.812649], [0.00125, 2.835698, 1.979183], [0.00125, 2.835698, 9.895916], [0.00125, 2.835698, 17.812649], [2.835498, 4.8e-05, 5.937549], [2.835498, 4.8e-05, 13.854282], [5.66975, 2.835302, 5.937549], [5.66975, 2.835302, 13.854282], [5.66975, 2.835302, 21.771015], [1.163807, 1.676361, 23.388922], [1.163807, 1.676361, 31.56092], [1.163807, 1.676361, 39.732918], [3.999307, 1.159139, 24.239108], [3.999307, 1.159139, 32.411106], [3.999307, 1.159139, 40.583104], [3.999307, 1.159139, 0.425093], [1.671693, 4.511861, 23.388922], [1.671693, 4.511861, 31.56092], [1.671693, 4.511861, 39.732918], [4.507193, 3.994639, 24.239108], [4.507193, 3.994639, 32.411106], [4.507193, 3.994639, 40.583104], [4.507193, 3.994639, 0.425093], [0.543905, 0.159093, 25.857015], [0.543905, 0.159093, 34.029013], [0.543905, 0.159093, 42.201011], [2.291595, 2.994593, 25.857015], [2.291595, 2.994593, 34.029013], [2.291595, 2.994593, 42.201011], [1.163807, 1.676361, 28.325107], [1.163807, 1.676361, 36.497105], [1.163807, 1.676361, 44.669103], [3.999307, 1.159139, 27.474921], [3.999307, 1.159139, 35.646919], [3.999307, 1.159139, 43.818917], [1.671693, 4.511861, 28.325107], [1.671693, 4.511861, 36.497105], [1.671693, 4.511861, 44.669103], [4.507193, 3.994639, 27.474921], [4.507193, 3.994639, 35.646919], [4.507193, 3.994639, 43.818917], [5.127095, 5.511907, 21.771016], [5.127095, 5.511907, 29.943014], [5.127095, 5.511907, 38.115012], [5.127095, 5.511907, 46.28701], [3.379405, 2.676407, 29.943014], [3.379405, 2.676407, 38.115012], [3.379405, 2.676407, 46.28701], [0.0, 0.0, 23.814015], [0.0, 0.0, 31.986013], [0.0, 0.0, 40.158011], [2.8355, 2.8355, 23.814015], [2.8355, 2.8355, 31.986013], [2.8355, 2.8355, 40.158011], [2.8355, 2.8355, -0.0], [0.0, 0.0, 27.900014], [0.0, 0.0, 36.072012], [0.0, 0.0, 44.24401], [2.8355, 2.8355, 27.900014], [2.8355, 2.8355, 36.072012], [2.8355, 2.8355, 44.24401], [2.893662, 5.450474, 25.857015], [2.893662, 5.450474, 34.029013], [2.893662, 5.450474, 42.201011], [5.612838, 2.614974, 25.857015], [5.612838, 2.614974, 34.029013], [5.612838, 2.614974, 42.201011], [2.777338, 0.220526, 21.771016], [2.777338, 0.220526, 29.943014], [2.777338, 0.220526, 38.115012], [2.777338, 0.220526, 46.28701], [0.058162, 3.056026, 29.943014], [0.058162, 3.056026, 38.115012], [0.058162, 3.056026, 46.28701]]}, "structure_after_relaxing_A": {"symbols": ["O", "O", "O", "O", "O", "O", "O", "O", "O", "O", "O", "O", "O", "O", "O", "O", "O", "O", "O", "O", "O", "O", "O", "O", "O", "O", "O", "O", "O", "O", "O", "O", "O", "Nb", "Nb", "Nb", "Nb", "Nb", "Nb", "Nb", "Nb", "Nb", "Nb", "Nb", "K", "K", "K", "Na", "Na", "Na", "K", "K", "Na", "Na", "Na", "O", "O", "O", "O", "O", "O", "O", "O", "O", "O", "O", "O", "O", "O", "O", "O", "O", "O", "O", "O", "O", "O", "O", "O", "O", "O", "O", "O", "O", "O", "O", "O", "O", "O", "O", "O", "O", "O", "O", "Sc", "Sc", "Sc", "Sc", "Sc", "Sc", "Sc", "Sc", "Sc", "Sc", "Sc", "Sc", "Sc", "La", "La", "La", "La", "La", "La", "La", "La", "La", "La", "La", "La", "La"], "cell": [[5.671, 0.0, 0.0], [0.0, 5.671, 0.0], [0.0, 0.0, 48.330009]], "positions": [[1.26494, 1.483488, -0.453277], [1.405559, 1.429927, 7.916773], [1.354976, 1.443362, 15.763569], [4.265836, 1.430319, 7.916685], [4.221829, 1.427577, 15.87452], [1.562802, 4.443405, -0.450934], [1.405164, 4.240681, 7.916781], [1.367969, 4.249822, 15.802366], [4.265441, 4.241073, 7.916692], [4.23259, 4.228989, 15.900581], [5.85672, 5.804229, 1.956626], [5.670956, 5.67093, 9.895916], [5.791905, 5.696383, 17.822985], [2.590155, 2.844287, 2.038715], [2.835821, 2.835517, 9.895916], [2.612133, 2.785402, 17.807245], [1.365358, 1.479664, 4.085366], [1.405559, 1.429927, 11.875059], [1.31617, 1.472463, 20.065173], [4.23895, 1.445786, 3.886558], [4.265836, 1.430319, 11.875148], [4.107614, 1.209603, 19.703971], [1.416344, 4.311786, 4.02458], [1.405164, 4.240681, 11.875051], [1.666193, 4.404583, 20.008744], [4.299797, 4.263235, 3.861465], [4.265441, 4.241073, 11.87514], [4.4715, 4.031401, 19.496456], [-0.056714, 0.036677, 5.935811], [4.4e-05, 7e-05, 13.854282], [2.889226, 2.867677, 5.95687], [2.835179, 2.835483, 13.854282], [3.24442, 2.787838, 21.675011], [-0.038001, -0.003694, 0.050084], [0.0, 0.0, 7.916733], [0.134957, 0.01882, 15.831585], [2.8355, 2.8355, 7.916733], [2.955582, 2.838576, 15.844881], [0.009124, -0.134762, 3.993045], [0.0, 0.0, 11.875099], [-0.010494, 0.134637, 19.814213], [2.805406, 2.690629, 3.923568], [2.8355, 2.8355, 11.875099], [2.952855, 2.997778, 19.790479], [2.849035, 5.600085, 1.991177], [2.835502, 5.670952, 9.895916], [2.861834, 5.68734, 17.764472], [0.000452, 2.707197, 2.143679], [0.00125, 2.835698, 9.895916], [0.157651, 2.95533, 17.676968], [2.839122, -0.033194, 5.9562], [2.835498, 4.8e-05, 13.854282], [5.637316, 2.69584, 6.003711], [5.66975, 2.835302, 13.854282], [5.730659, 3.037474, 21.88787], [1.243382, 1.623262, 23.363587], [1.163807, 1.676361, 31.56092], [1.164277, 1.674757, 39.733173], [4.006536, 1.149832, 24.08561], [3.999307, 1.159139, 32.411106], [4.001609, 1.158259, 40.589824], [4.138575, 1.16879, 0.004942], [1.782388, 4.595661, 23.501355], [1.671693, 4.511861, 31.56092], [1.672991, 4.511318, 39.736917], [4.490174, 4.034328, 24.271935], [4.507193, 3.994639, 32.411106], [4.507903, 3.993525, 40.588613], [4.594774, 4.027392, 0.167296], [0.532409, 0.172474, 25.837724], [0.543905, 0.159093, 34.029013], [0.539123, 0.158734, 42.197565], [2.301457, 2.971032, 25.83992], [2.291595, 2.994593, 34.029013], [2.295449, 2.984541, 42.193847], [1.179718, 1.67124, 28.32845], [1.163807, 1.676361, 36.497105], [1.152595, 1.672147, 44.661573], [4.014621, 1.171924, 27.44588], [3.999307, 1.159139, 35.646919], [3.982269, 1.127152, 43.865771], [1.676741, 4.512104, 28.307046], [1.671693, 4.511861, 36.497105], [1.693424, 4.523182, 44.61861], [4.514957, 3.998199, 27.456549], [4.507193, 3.994639, 35.646919], [4.523168, 3.971029, 43.835262], [5.29006, 5.455153, 21.675152], [5.128804, 5.512985, 29.935072], [5.127095, 5.511907, 38.115012], [5.215917, 5.500724, 46.290335], [3.384442, 2.677163, 29.937268], [3.379405, 2.676407, 38.115012], [3.316754, 2.742758, 46.264339], [0.052887, -0.018467, 23.805703], [0.0, 0.0, 31.986013], [-0.000903, -0.001185, 40.153278], [2.812196, 2.85714, 23.810565], [2.8355, 2.8355, 31.986013], [2.837425, 2.832986, 40.154494], [2.866981, 2.862476, 0.004949], [0.004608, 0.00662, 27.884129], [0.0, 0.0, 36.072012], [0.017616, -0.019721, 44.228954], [2.84523, 2.83766, 27.887156], [2.8355, 2.8355, 36.072012], [2.82309, 2.829907, 44.237671], [2.909018, 5.459182, 25.818321], [2.893662, 5.450474, 34.029013], [2.893642, 5.442352, 42.203029], [5.614672, 2.630067, 25.814288], [5.612838, 2.614974, 34.029013], [5.616223, 2.609461, 42.200792], [2.805832, 0.259903, 21.928719], [2.775513, 0.22051, 29.931875], [2.777338, 0.220526, 38.115012], [2.799474, 0.197716, 46.254593], [0.063446, 3.056711, 29.929572], [0.058162, 3.056026, 38.115012], [0.02239, 3.000311, 46.310183]]}}, "run_times": ["r²SCAN relaxation of a strained layer in the DFT code, 4 runs (20 atoms): 39 to 66 s each on 16 vCPUs (AMD EPYC, Intel Xeon).", "r²SCAN bands and permittivity of a strained layer in the DFT code, 2 runs (20 atoms): 78 to 124 s each on 16 vCPUs (AMD EPYC, Intel Xeon).", "r²SCAN, HSE06, dielectric-dependent hybrid and spin–orbit levels of a strained layer in the DFT code, 2 runs (20 atoms): 122 to 145 s each on 16 vCPUs (AMD EPYC).", "r²SCAN relaxation of the superlattice (120 atoms): 376 s on 16 vCPUs (AMD EPYC)."]}